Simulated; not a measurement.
{"formula": "Be4Te3Se", "space_group": "P-4m2", "property": "point defect", "of": {"defect": "Te vacancy", "site": ["Te", "2f", 0.5, 0.5, 0.2595]}, "method": {"name": "HSE06 supercell at one k-point, with the atoms held where r²SCAN left them after a search in PBEsol, and corrected for its size", "program": "VASP 6.6.1, with our DFT code for the band gap and the permittivities, and pydefect 0.10.1 for the correction", "known_error": "Seven anion vacancies' levels were 0.5 eV from measured ones on average."}, "notes": ["The remaining notes are on the crystal's structure and ground state.", "The gap in r²SCAN is typically 20 to 30% too narrow, by our tests.", "With spin–orbit coupling a gap in r²SCAN is usually too narrow, so it needn't be nearer the real one than the gap without."], "caution": "Some of these results are doubtful; see the notes after them.", "structure": {"cell": {"a": 3.92, "c": 11.049}, "sites": [["Be", "2g", 0, 0.5, 0.13], ["Be", "2g", 0, 0.5, 0.6103], ["Te", "1a", 0, 0, 0], ["Te", "2f", 0.5, 0.5, 0.2595], ["Se", "1d", 0, 0, 0.5]], "relaxed_in": "r²SCAN", "starting_structure": "a calculated one, made by putting other elements into a structure from the Materials Project or the Crystallography Open Database and relaxing it with the learned potential PET-OMat"}, "values": {"host_band_gap_eV": 2.63, "stable_charges": [2, 1, 0], "further_charges_may_be_stable": true, "transition_levels": [{"charges": "+2/+1", "above_valence_band_eV": 1.33, "below_conduction_band_eV": 1.29}, {"charges": "+1/0", "above_valence_band_eV": 1.41, "below_conduction_band_eV": 1.21}]}, "ground_state": {"method": "r²SCAN", "program": "our DFT code", "energy_above_hull_meV_per_atom": 28, "magnetic_order": "none"}, "notes_on_the_results": {"notes": ["Charges from +2 to 0 were calculated, in a supercell of 64 atoms whose images lie 11.1 Å apart. There, at one mean-value k-point, away from Γ, VASP relaxed eight defect structures with PBEsol, and then, with r²SCAN, the best at each charge that the defect held. A relaxation stops, often at its first step in the second functional, once it is predicted to gain under 4 meV more in the first or 8 meV in the second, and that gain is counted. One that runs out of steps may have up to 50 meV left. The size correction (after Kumagai and Oba) uses a static permittivity of 8.1 to 8.2 by axis. Of two sites it is on the one that is lowest at a charge of +2, by 0.04 eV in PBEsol. Its other charges were started only there, and on another site its levels may differ.", "VASP then ran HSE06 on three of the defect's structures and on the perfect cell, with the atoms held. Those are the states that were stable in r²SCAN or might become so, and the hybrid hasn't tested any other charge. The valence-band top is the perfect cell's highest level, moved by r²SCAN's step from its k-point to the true top, and the gap of 2.6 eV is HSE06's by our DFT code. These values leave out spin–orbit coupling, which narrows the ground state's gap by 0.28 eV.", "As the Fermi level rises through the gap, the defect's charge seems to go from +2 to +1, then 0. (+2/+1) lies 1.33 eV above the valence-band top and 1.29 eV below the conduction-band bottom. (+1/0) lies 1.41 eV above the valence-band top and 1.21 eV below the conduction-band bottom. No negative state was found to be stable in the gap.", "Counting from the valence-band top, the study from r²SCAN's energies, in the same gap, has (+2/+1) at 1.23 eV; (+1/0) at 1.36 eV.", "At a charge of +2, its 4 nearest Be (at first 2.43 Å away) move about 0.5 Å outwards. At a charge of +1, with one unpaired electron and 72% of the atoms' spin on four Be, its 4 nearest Be (at first 2.43 Å away) move about 0.2 Å outwards. At a charge of 0, its 4 nearest Be (at first 2.43 Å away) move by 0.1 to 0.3 Å inwards.", "No run was made at a negative charge, since the search stops where PBEsol shows no level of the defect's own for more electrons, so such a state isn't ruled out.", "The study in r²SCAN has these doubts, which the hybrid hasn't tested. With the Fermi level at the conduction-band bottom, Se on Te's site and a distant vacancy of Se together cost 1.2 eV less, so there this vacancy may turn into such a pair. A separate search, for the crystal's doping limits, found this defect lower, with a formation energy at the valence-band top of 6.08 eV at a charge of −1, 7.99 eV at −2 and 10.85 eV at −3, though perhaps on another site. So a stable charge or a level may be missing or wrong here.", "The charge +1 is stable by only 0.04 eV, which is within this method's error, so it may not be stable at all. HSE06 often makes so wide a gap too narrow, by a few tenths of an eV or, in the widest, by over 2 eV, so levels may lie further from one edge or both than is given, and one just inside the true gap may be missed."]}, "run_times": {"this_property": ["Our DFT code, r²SCAN single point (8 atoms, 50 k-points): 6 s on 4 vCPUs (AMD EPYC).", "Our DFT code, HSE06 single point with band energies (8 atoms, 50 k-points, bands at 3 k-points): 40 s on 16 vCPUs (AMD EPYC).", "Our DFT code, r²SCAN single point with band energies (8 atoms, 128 k-points, bands at 4 k-points): 10 s on 4 vCPUs (AMD EPYC).", "Our DFT code, r²SCAN DFPT Γ-point phonons, permittivity and Born charges with their ground state (8 atoms, 100 k-points, further k-points of its own for the field's response): 30 s on 16 vCPUs (AMD EPYC).", "pydefect, finite-size charge corrections, 9 runs: 2 to 3 s each on 4 vCPUs, summing to 23 s.", "Its runs, timed or not, include those on the perfect crystal, and the semilocal search for the defect's structures."]}}